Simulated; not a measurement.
{"formula": "Eu2Mn5Al12", "space_group": "R-3m", "property": "magnetic ground state among collinear orders", "method": {"name": "r²SCAN", "program": "dft", "known_error": "On metals of V to Ni other than oxides and halides in our tests, it told rightly whether a magnet has a net moment or is an antiferromagnet in 82 of 96, made strong magnets' net moments 14% too large on average, and gave moments to 13 of 22 that have no magnetic order. Its competing phases and elements may have used one too. Put on one zero, their energies agreed within 0.13 meV per atom in nine of ten, but about one magnetic run in fifty ended in another state."}, "notes": ["The moments are spins alone, and a site's is that within a sphere whose radius is about 0.4 of its atom's shortest bond.", "A label such as Mn1 counts that element's sites, in the structure's order.", "Moments that are too large can reverse the polarisation's sign, as they do in iron.", "r²SCAN puts Eu's filled 4f levels too high, which narrows the gap of a compound of divalent Eu or closes it, and its volume can be 5% too small.", "In our tests r²SCAN made most magnetic metals' net moments too large, a few by over half. A weak moment can be several times too large, and even a large one may not be real."], "caution": "Some of these results are doubtful; see the notes after them.", "values": {"magnetic_order": "ferrimagnetic", "kind_of_order_is_decided_in_this_method": false, "net_moment_μB_per_formula_unit": 21.78, "magnetisation_T": 0.79, "site_moments_μB": {"Eu": 6.79, "Mn1": [3.22, -3.71], "Mn2": 2.82, "Al1": -0.06, "Al2": [-0.03, -0.05]}, "spin_polarisation_at_fermi_level_percent": -35, "list_of_orders": [{"order": "spins opposed in all of the Mn1–Mn1 pairs at 2.74 Å, none of the Mn1–Mn2 pairs at 2.78 Å, none of the Eu–Eu pairs at 4.12 Å and all of the Eu–Mn1 pairs at 3.25 Å", "energy_meV_per_magnetic_atom": -25}, {"order": "the ground state's order (spins opposed in all of the Mn1–Mn1 pairs at 2.74 Å, half of the Mn1–Mn2 pairs at 2.78 Å, none of the Eu–Eu pairs at 4.12 Å and half of the Eu–Mn1 pairs at 3.25 Å)", "energy_meV_per_magnetic_atom": -8.4}, {"order": "spins opposed in all of the Mn1–Mn1 pairs at 2.74 Å, half of the Mn1–Mn2 pairs at 2.78 Å, all of the Eu–Eu pairs at 4.12 Å and none of the Eu–Mn1 pairs at 3.25 Å", "energy_meV_per_magnetic_atom": -2.8}, {"order": "parallel spins", "energy_meV_per_magnetic_atom": 0}, {"order": "Eu opposed to Mn (spins opposed in none of the Mn1–Mn1 pairs at 2.74 Å, none of the Mn1–Mn2 pairs at 2.78 Å, none of the Eu–Eu pairs at 4.12 Å and all of the Eu–Mn1 pairs at 3.25 Å)", "energy_meV_per_magnetic_atom": 5.5}]}, "structure": {"cell": {"a": 9.122, "c": 13.348}, "sites": [["Eu", "6c", 0, 0, 0.3459], ["Mn", "6c", 0, 0, 0.0989], ["Mn", "9d", 0.5, 0, 0.5], ["Al", "18f", 0.285, 0, 0], ["Al", "18h", 0.1574, 0.8426, 0.1827]], "relaxed_in": "r²SCAN", "starting_structure": "a calculated one from the Materials Project"}, "ground_state": {"method": "r²SCAN", "program": "dft", "energy_above_hull_meV_per_atom": 19}, "notes_on_the_results": {"notes": ["By their coarse meshes of k-points, the list's energies can be several meV off.", "The polarisation is averaged over about 0.1 eV, and is negative since it favours the minority spin.", "The magnetic order is undecided, since the lowest states are too close to rank with confidence. One of them has opposed spins and no net moment, and the values are for another. Mn spins are opposed in all of the Mn1–Mn1 pairs at 2.64 Å and in half of the Mn1–Mn2 pairs at 2.78 Å.", "This is the lowest state found from 24 collinear starts. The list's distances and energies, per Eu or Mn atom, are from rougher runs with fewer k-points, on the structure relaxed from parallel spins. With the two compared states relaxed and with the full k-points, this state lies 30 meV per Eu or Mn atom below parallel spins. The order that is lowest in the list ends 0.6 meV per Eu or Mn atom above this one. The list leaves out further states, from +1.9 up.", "In its magnetic order, a distortion shifts atoms by up to 0.08 Å, which is averaged out in the structure that is given."]}}